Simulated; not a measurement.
{"material": "amorphous Sr₀.₈B₀.₂O₁.₁ on GaN", "family": "amorphous insulators on GaN and silicon carbide", "design": {"channel": "GaN", "host": "Sr", "guest": "B", "share": 0.2, "nitrogen": 0}, "what": "one cell of amorphous Sr₀.₈B₀.₂O₁.₁", "formula": "Sr40B10O55", "method": "Quenched from the melt with the learned potential PET-MAD, which also gave the vibrations, and relaxed with its cell in r²SCAN (our DFT code). The gap with vibrations is from one snapshot, so its difference from the gap at rest is noisy. A gap is at Γ. It passes over one filled level for every 20 anions, and up to as many empty ones that are spread over fewer than ten atoms. Our DFT code is version 0.2.0, and VASP is version 6.6.1, in our patched build r10. PET-MAD gives forces in two ways, as the gradient of its energy and by a quicker direct prediction, which needn't agree with it. This cell was quenched with the gradient, and the glasses in the method's own check against measurements with the direct forces. The optical permittivity is from r²SCAN in VASP.", "check_against_measurements": {"summary": "Barriers for holes were compared with 18 photoemission values from three groups, mostly of simple oxides on GaN. A change of insulator within one group's values was 0.63 eV off, against 1.03 eV for predicting no change, but among the metal oxides alone it was hardly better than predicting no change. Barriers for electrons failed the same check (1.6 eV off, no better than no change), and oxynitrides, the interface's own dipole and the other properties are unchecked.", "properties": {"barrier for holes": {"bar": "missed, with an error in a change of 0.63 eV, where 0.5 was allowed and predicting no change gives 1.03", "least_change_taken_as_resolved": "0.65 eV"}}, "failed": {"barrier for electrons": "an error in a change of 1.63 eV, against a bar of 0.50 and 1.60 for predicting no change"}}, "known_limit": "Against 12 measured cases on GaN and SiC, ten of this method's conduction edges were within about 0.8 eV, as often high as low. MgO's was about 3 eV too low, and that of an oxide of Al and Ti 1.5 eV too high. So a change in the barrier for electrons between insulators was no better than predicting none.", "caveats": ["By our own rule, a cell is partly crystallised if its cations' strongest Bragg peak is over half a perfect crystal's. Glassy ones have 0.15 to 0.4 of it, and some lie between.", "The hybrid's gaps of these glasses can miss those of real films by about 2 eV either way. Silica's is 9.9 eV against a measured 8.9 (Afanas'ev and Stesmans, 2000), and MgO's barriers on GaN are 2.3 eV for holes and 0.1 for electrons, against a measured 1.2 and 2.8 (Supardan and colleagues, 2019)."], "quench_ps": 14.1, "partly_crystallised": false, "density_g_cm3": 4.127, "optical_permittivity_zz": 3.093, "gap_ev": {"r2scan": 3.112, "hse06": 4.054, "dielectric_dependent_pbe0": 5.406, "dielectric_dependent_pbe0_with_vibrations": 5.157}, "cations": {"B": {"anions_around": 3.0, "median_bond_angstrom": 1.385}, "Sr": {"anions_around": 5.75, "median_bond_angstrom": 2.538}}, "largest_force_left_ev_angstrom": 0.049, "structure_from_learned_potential": {"lattice_angstrom": [[12.184, 0.0, 0.0], [0.0, 12.184, 0.0], [0.0, 0.0, 12.184]], "sites_fractional": [["O", 0.4599, 0.142, 0.5885], ["O", 0.5812, 0.8944, 0.2147], ["O", 0.1863, 0.8403, 0.0105], ["Sr", 0.8989, 0.5465, 0.3128], ["O", 0.579, 0.2592, 0.9234], ["O", 0.0855, 0.1605, 0.2577], ["Sr", 0.3415, 0.9882, 0.4919], ["Sr", 0.5927, 0.6907, 0.0756], ["Sr", 0.6092, 0.0863, 0.2888], ["O", 0.1578, 0.4148, 0.8631], ["Sr", 0.5814, 0.2449, 0.7328], ["O", 0.6945, 0.0227, 0.7127], ["O", 0.2438, 0.3409, 0.0257], ["Sr", 0.864, 0.6835, 0.6025], ["Sr", 0.1403, 0.7604, 0.3979], ["O", 0.7843, 0.3, 0.7456], ["B", 0.551, 0.1106, 0.5293], ["Sr", 0.4988, 0.4501, 0.9354], ["O", 0.0176, 0.6148, 0.4704], ["O", 0.2804, 0.9576, 0.2987], ["B", 0.8651, 0.106, 0.034], ["Sr", 0.7434, 0.501, 0.7874], ["Sr", 0.0863, 0.6197, 0.8381], ["Sr", 0.7715, 0.3429, 0.508], ["O", 0.7788, 0.5154, 0.5909], ["O", 0.1643, 0.89, 0.5408], ["Sr", 0.4242, 0.1953, 0.0007], ["O", 0.9162, 0.4546, 0.9008], ["O", 0.0879, 0.819, 0.8373], ["O", 0.3307, 0.3215, 0.8507], ["B", 0.3882, 0.9914, 0.7718], ["O", 0.9204, 0.7765, 0.0707], ["O", 0.4468, 0.8937, 0.7741], ["O", 0.0291, 0.8678, 0.278], ["Sr", 0.5933, 0.8579, 0.6382], ["O", 0.7479, 0.6526, 0.2364], ["B", 0.7363, 0.7361, 0.8222], ["O", 0.5469, 0.4711, 0.4328], ["O", 0.3316, 0.3711, 0.2952], ["B", 0.2435, 0.3582, 0.9135], ["O", 0.4655, 0.3799, 0.1469], ["O", 0.8465, 0.7016, 0.8216], ["O", 0.053, 0.5583, 0.6546], ["Sr", 0.4476, 0.3108, 0.4687], ["Sr", 0.1013, 0.9749, 0.7069], ["B", 0.0044, 0.1791, 0.5981], ["B", 0.5386, 0.9394, 0.1178], ["O", 0.5559, 0.008, 0.4799], ["Sr", 0.6167, 0.7522, 0.3621], ["O", 0.8037, 0.3766, 0.3152], ["Sr", 0.8486, 0.1238, 0.7613], ["O", 0.421, 0.0817, 0.8305], ["Sr", 0.3757, 0.5836, 0.4014], ["Sr", 0.0894, 0.9979, 0.1326], ["O", 0.4612, 0.7303, 0.5242], ["O", 0.9006, 0.2131, 0.055], ["Sr", 0.3683, 0.8062, 0.2061], ["Sr", 0.2781, 0.1484, 0.272], ["O", 0.6754, 0.5083, 0.9973], ["O", 0.6983, 0.8046, 0.904], ["Sr", 0.605, 0.9935, 0.8952], ["Sr", 0.2819, 0.1996, 0.683], ["Sr", 0.84, 0.8704, 0.2277], ["B", 0.4226, 0.3295, 0.2372], ["O", 0.8945, 0.0222, 0.1016], ["O", 0.4875, 0.8701, 0.0444], ["O", 0.0646, 0.1879, 0.6951], ["O", 0.7963, 0.0504, 0.3276], ["Sr", 0.9882, 0.3809, 0.7298], ["O", 0.0812, 0.9878, 0.9278], ["B", 0.0936, 0.5924, 0.5539], ["Sr", 0.1578, 0.3297, 0.4372], ["O", 0.2709, 0.6549, 0.7877], ["Sr", 0.8491, 0.5991, 0.0336], ["O", 0.2888, 0.3636, 0.5693], ["O", 0.4662, 0.2313, 0.2754], ["O", 0.5315, 0.4459, 0.7324], ["Sr", 0.3586, 0.7696, 0.9153], ["Sr", 0.8882, 0.8835, 0.927], ["O", 0.671, 0.6978, 0.7381], ["O", 0.7449, 0.8103, 0.5062], ["Sr", 0.04, 0.3716, 0.0366], ["O", 0.9579, 0.0762, 0.5779], ["Sr", 0.0857, 0.7146, 0.1429], ["O", 0.2039, 0.6119, 0.5356], ["O", 0.4902, 0.6458, 0.251], ["O", 0.2948, 0.9933, 0.7065], ["O", 0.0087, 0.5303, 0.145], ["O", 0.2342, 0.1507, 0.4636], ["Sr", 0.0748, 0.0231, 0.41], ["Sr", 0.319, 0.482, 0.7162], ["Sr", 0.5859, 0.5737, 0.5937], ["Sr", 0.3155, 0.5184, 0.1405], ["O", 0.5451, 0.0496, 0.0962], ["B", 0.1217, 0.8822, 0.9255], ["Sr", 0.7563, 0.3154, 0.9638], ["O", 0.6315, 0.1883, 0.5084], ["O", 0.9819, 0.2694, 0.5344], ["Sr", 0.7716, 0.0067, 0.5131], ["Sr", 0.2981, 0.7694, 0.6402], ["Sr", 0.6262, 0.4788, 0.2521], ["O", 0.2436, 0.6645, 0.2593], ["Sr", 0.894, 0.2027, 0.2583], ["O", 0.7987, 0.0847, 0.9444], ["O", 0.4189, 0.6175, 0.0115]]}, "structure_after_r2scan": {"lattice_angstrom": [[12.184, 0.164, 0.108], [0.164, 12.002, -0.268], [0.108, -0.268, 12.372]], "sites_fractional": [["O", 0.4617, 0.1357, 0.587], ["O", 0.5845, 0.8972, 0.2095], ["O", 0.1713, 0.8255, 0.9837], ["Sr", 0.9014, 0.5466, 0.3125], ["O", 0.578, 0.2597, 0.9201], ["O", 0.0898, 0.1495, 0.2486], ["Sr", 0.3438, 0.9809, 0.4878], ["Sr", 0.593, 0.6937, 0.0826], ["Sr", 0.6167, 0.0887, 0.2883], ["O", 0.1578, 0.4188, 0.8606], ["Sr", 0.5841, 0.2383, 0.7302], ["O", 0.6919, 0.0293, 0.7139], ["O", 0.2451, 0.3488, 0.019], ["Sr", 0.8679, 0.6812, 0.6122], ["Sr", 0.1325, 0.7498, 0.3983], ["O", 0.7825, 0.2981, 0.7421], ["B", 0.5531, 0.1045, 0.525], ["Sr", 0.497, 0.4562, 0.9321], ["O", 0.0199, 0.6021, 0.4747], ["O", 0.2826, 0.9509, 0.3012], ["B", 0.8622, 0.1086, 0.0328], ["Sr", 0.7365, 0.5006, 0.7892], ["Sr", 0.0949, 0.6303, 0.842], ["Sr", 0.7752, 0.3392, 0.5083], ["O", 0.7809, 0.5135, 0.5984], ["O", 0.1668, 0.8887, 0.5343], ["Sr", 0.4221, 0.2047, 0.0015], ["O", 0.9103, 0.4463, 0.9037], ["O", 0.0681, 0.8262, 0.8161], ["O", 0.3375, 0.3317, 0.8479], ["B", 0.386, 0.9918, 0.7741], ["O", 0.9305, 0.775, 0.0608], ["O", 0.4474, 0.8938, 0.7807], ["O", 0.0313, 0.8591, 0.2717], ["Sr", 0.5928, 0.8633, 0.6414], ["O", 0.7539, 0.6586, 0.2329], ["B", 0.7262, 0.7375, 0.8285], ["O", 0.5481, 0.47, 0.4352], ["O", 0.3314, 0.3737, 0.3042], ["B", 0.2458, 0.3662, 0.9088], ["O", 0.4661, 0.3733, 0.1564], ["O", 0.835, 0.696, 0.8251], ["O", 0.0567, 0.5643, 0.6587], ["Sr", 0.4518, 0.3093, 0.4742], ["Sr", 0.1012, 0.9797, 0.6973], ["B", 0.0032, 0.1805, 0.5957], ["B", 0.5348, 0.9442, 0.1197], ["O", 0.5623, 0.9998, 0.4725], ["Sr", 0.6171, 0.7685, 0.367], ["O", 0.8048, 0.3771, 0.3169], ["Sr", 0.8515, 0.1218, 0.762], ["O", 0.4133, 0.0866, 0.832], ["Sr", 0.3807, 0.5861, 0.4024], ["Sr", 0.0833, 0.9884, 0.1229], ["O", 0.4623, 0.7384, 0.5247], ["O", 0.8979, 0.2161, 0.0566], ["Sr", 0.3712, 0.7951, 0.2071], ["Sr", 0.2822, 0.1412, 0.274], ["O", 0.6714, 0.5127, 0.9968], ["O", 0.691, 0.8091, 0.9133], ["Sr", 0.6013, 0.0011, 0.8994], ["Sr", 0.2832, 0.1991, 0.6864], ["Sr", 0.8421, 0.8669, 0.2202], ["B", 0.4237, 0.3272, 0.2471], ["O", 0.8879, 0.0241, 0.0991], ["O", 0.4774, 0.8753, 0.0511], ["O", 0.0625, 0.192, 0.6909], ["O", 0.8036, 0.047, 0.3306], ["Sr", 0.9868, 0.3874, 0.7289], ["O", 0.0783, 0.9916, 0.9219], ["B", 0.0964, 0.5899, 0.5574], ["Sr", 0.1611, 0.3336, 0.4486], ["O", 0.2754, 0.6614, 0.789], ["Sr", 0.8494, 0.5984, 0.0352], ["O", 0.2913, 0.3589, 0.577], ["O", 0.468, 0.2294, 0.2851], ["O", 0.5347, 0.4506, 0.7314], ["Sr", 0.3637, 0.7727, 0.9184], ["Sr", 0.8822, 0.8816, 0.9244], ["O", 0.6599, 0.7033, 0.7453], ["O", 0.7483, 0.8054, 0.5136], ["Sr", 0.0389, 0.3661, 0.0291], ["O", 0.9576, 0.076, 0.5755], ["Sr", 0.0921, 0.7096, 0.1358], ["O", 0.2059, 0.6097, 0.5362], ["O", 0.4999, 0.6491, 0.2614], ["O", 0.2968, 0.9898, 0.7049], ["O", 0.0084, 0.5295, 0.1428], ["O", 0.2331, 0.1475, 0.4616], ["Sr", 0.081, 0.0204, 0.4028], ["Sr", 0.3253, 0.4846, 0.7166], ["Sr", 0.5894, 0.5785, 0.5939], ["Sr", 0.3102, 0.5073, 0.1445], ["O", 0.5438, 0.0552, 0.0995], ["B", 0.1103, 0.8815, 0.9074], ["Sr", 0.755, 0.3168, 0.9617], ["O", 0.6316, 0.1837, 0.5062], ["O", 0.9825, 0.2695, 0.5327], ["Sr", 0.7758, 0.0048, 0.5124], ["Sr", 0.2967, 0.7717, 0.6417], ["Sr", 0.6281, 0.4801, 0.2566], ["O", 0.244, 0.6598, 0.2611], ["Sr", 0.8981, 0.1991, 0.2554], ["O", 0.7983, 0.0882, 0.9432], ["O", 0.4113, 0.6223, 0.027]]}, "run_times": ["r²SCAN and HSE06 on the channel's crystal in our DFT code (4 atoms): 11 s on 16 vCPUs (Intel Xeon).", "melt and quench of the insulator on the channel with PET-MAD, 10 runs (282 atoms): 996 to 1,590 s each on 16 vCPUs (AMD EPYC).", "r²SCAN relaxation of the stack in our DFT code, 10 runs (372 atoms): 498 to 1,105 s each on 16 vCPUs (AMD EPYC, Intel Xeon).", "melt, quench and vibrations of the glass with PET-MAD, on its energy's gradient, 6 runs (105 atoms): 4,225 to 4,439 s each on 4 vCPUs (AMD EPYC).", "r²SCAN relaxation of the glass in our DFT code, 6 runs (105 atoms): 137 to 455 s each on 16 vCPUs (AMD EPYC, Intel Xeon).", "levels of the glass in our DFT code, once with HSE06 and twice with dielectric-dependent PBE0, 6 runs (105 atoms): 234 to 678 s each on 16 vCPUs (AMD EPYC, Intel Xeon)."]}